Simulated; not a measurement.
{"formula": "CeTe3", "space_group": "Cmcm", "property": "sound speeds, the Debye temperature, and rough estimates of the thermal conductivity", "method": {"name": "Christoffel's equation for sound, starting from the crystal as relaxed in rVV10", "program": "VASP 6.6.1", "run_in": "rVV10", "by_quantity": ["Debye temperature, longitudinal speed of sound, transverse speed of sound: rVV10, from the elastic constants"], "in_general": "The elastic constants, from strained cells in the ground state's own method, give the speeds and the Debye temperature. Cahill's model gives the conductivity of a glass, and Slack's formula a rough one for the crystal, with no scattering calculated and the anharmonicity guessed from Poisson's ratio. In our test on 51 measured crystals, with r²SCAN's elastic constants, Slack's was typically off by a factor of 2.6, either way. The ground state's own program gives the stresses. Our own scripts fit the elastic constants to them, and apply the published formulas.", "caveats": ["The ground state's runs didn't search the filling of the open d or f shell, so a state of lower energy, perhaps with a gap, may have been missed."]}, "caution": "Some of these results are doubtful; see the notes after them.", "values": {"longitudinal_sound_speed_of_a_polycrystal_in_km/s": 3.14, "shear_sound_speed_of_a_polycrystal_in_km/s": 1.71, "Debye_mean_of_the_sound_speeds_in_km/s": 1.82, "highest_sound_speed_in_any_direction_in_km/s": 4.09, "lowest_sound_speed_in_any_direction_in_km/s": 1.29, "acoustic_impedance_of_a_polycrystal_in_MRayl": 20.8, "Debye_temperature_from_the_elastic_constants_in_K": 170, "least_lattice_thermal_conductivity_at_300_K_by_Cahill's_model_in_W/(m_K)": 0.35, "lattice_thermal_conductivity_at_300_K_by_Slack's_formula_in_W/(m_K)": null}, "structure": {"cell": {"a": 4.476, "b": 26.145, "c": 4.481}, "sites": [["Ce", "4c", 0, 0.1685, 0.25], ["Te", "4c", 0, 0.2959, 0.25], ["Te", "4c", 0, 0.5719, 0.25], ["Te", "4c", 0, 0.9283, 0.25]], "relaxed_in": "rVV10", "starting_structure": "a calculated one from the Materials Project"}, "notes_on_the_results": {"notes": ["Sound, from the elastic constants by VASP's rVV10: in a polycrystal 3.14 km/s lengthwise and 1.71 in shear, from a bulk modulus of 39.6 GPa, a shear modulus of 19.3 GPa and a density of 6.62 g/cm³. Its acoustic impedance is 20.8 MRayl.", "The three waves' speeds in km/s are 3.64, 2.47 and 1.29 along a; 2.74, 1.29 and 1.29 along b. Over all directions they range from 1.29 to 4.09.", "Debye temperature: 170 K, from a mean speed of 1.82 km/s, which is over the single crystal's directions and weights the slowest waves most.", "Cahill's model gives 0.35 W/(m K) at 300 K for the conductivity that its lattice would have as a glass, which is roughly the least that it could have.", "In rVV10 it is a metal, whose electrons carry and scatter heat, so Slack's estimate is left out.", "A strain moves atoms by up to 0.09 Å, so a constant may depend on the strain's size."]}, "run_times": {"this_calculation": ["The learned potential PET-OMat, finite-difference Hessian to precondition DFT's relaxation, 7 runs (8 atoms): 10 to 11 s each on 4 vCPUs (AMD EPYC), summing to 71 s.", "VASP, rVV10 relaxation in a fixed cell for the elastic constants, 7 runs (8 atoms, 15×15×15 k-mesh, spin-polarised): from 1.8 h (3 steps) to 8.4 h (4 steps) on 16 vCPUs, summing to 37 h.", "VASP, rVV10 single point for the elastic constants (8 atoms, 15×15×15 k-mesh, spin-polarised): 50 min on 16 vCPUs (AMD EPYC).", "Together these used 604 vCPU-hours."]}}